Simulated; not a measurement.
{"formula": "PdPt2Zn3", "space_group": "P4/mmm", "property": "phonon-limited electrical resistivity", "method": {"name": "Harmonic phonons and their coupling to the electrons by linear response in r²SCAN, without spin–orbit coupling, and then the Boltzmann equation, whose result our own script scales to the converged plasma energy", "program": "dft", "known_error": "In our tests it gave 0.35 to 1.6 times the measured resistivities of 37 compounds, and typically 0.85 times."}, "notes": ["Pd and Pt are ordered here on sites with like surroundings, over which a real sample may mix them at random. The resistivity is the ordered model's. Scattering by disorder is left out, and can far outweigh the phonons', so the disordered alloy's may be many times higher.", "The mesh of phonons stands for a supercell 11 Å wide. The electrons' smearing of 0.4 eV, with which the phonons were calculated, can hide a weak charge-density wave. For the sums over the Fermi surface, the phonons and their coupling were interpolated onto a much denser mesh.", "The resistivity that is given without an axis is the inverse of the conductivity's mean over directions, the mean free path is a mean too, and the plasma energy a root mean square.", "Spin–orbit coupling is left out, which may matter with Pt.", "In our tests on 20 superconductors, λ in r²SCAN was typically 1.5 times the value inferred from experiment."], "caution": "Some of these results are doubtful; see the notes after them.", "structure": {"cell": {"a": 2.868, "c": 10.259}, "sites": [["Pd", "1a", 0, 0, 0], ["Pt", "2g", 0, 0, 0.3313], ["Zn", "1d", 0.5, 0.5, 0.5], ["Zn", "2h", 0.5, 0.5, 0.1649]], "relaxed_in": "r²SCAN", "starting_structure": "a calculated one from the Alexandria database"}, "values": {"resistivity_300K_microohm_cm": 3.5, "resistivity_by_axis_300K_microohm_cm": {"a": 4.1, "c": 2.7}, "resistivity_rise_300K_percent_per_K": 0.35, "resistivity_77K_microohm_cm": 0.66, "resistivity_of_8nm_wire_along_best_of_three_axes_300K_microohm_cm": 14, "current_weighted_mean_free_path_300K_nm": 35, "drude_lifetime_300K_fs": 26, "electronic_thermal_conductivity_by_wiedemann_franz_300K_W_per_m_K": 210, "plasma_energy_eV": 7.3, "plasma_energy_by_axis_eV": {"a": 6.5, "c": 8.5}, "root_mean_square_fermi_speed_1e6_m_per_s": 1.18, "states_of_both_spins_at_fermi_level_per_eV_per_atom": 0.2, "electron_phonon_coupling_lambda": 0.16, "transport_electron_phonon_coupling": 0.17, "phonon_energy_below_which_half_of_the_transport_coupling_lies_meV": 12, "phonon_energy_below_which_half_of_the_resistivity_at_77K_lies_meV": 11}, "ground_state": {"method": "r²SCAN", "program": "dft", "energy_above_hull_meV_per_atom": 5, "magnetic_order": "none"}, "notes_on_the_results": {"notes": ["In μΩ cm, the resistivity is 1207 times the transport coupling, λ_tr, over the square of the plasma energy in eV, times 0.97 for how fully 300 K excites the phonons, and times 0.94 for the rest: the current favours the states that scatter least, and the bands change within kT of the Fermi level. The rise with temperature and the value at 77 K are by Ziman's formula, which at 77 K lay 10 to 80% above the full Boltzmann equation in our tests.", "The wire is a square one along c, the best of three directions at right angles, whose walls scatter every electron diffusely. Wires in other directions may differ: in our two tests on cubic metals, they gave up to 7% more in NiAl, and about twice as much in ReO₃.", "The mean free path isn't scaled to the converged plasma energy, and its convergence with the mesh for the Fermi surface wasn't checked. With an eighth of the points on the mesh for the Fermi surface, the resistivity comes out within 1%, and the wire's differs by 1%. The full mesh's density of states is within 3% of the converged one. The phonons' own mesh wasn't refined. At q = (0, 0, 0.5), q = (0.5, 0, 0.5) and q = (0.5, 0.5, 0.5) in the reciprocal axes of the cell that is given, where a distortion would double the primitive cell, the phonons are merely interpolated, so an instability there could be missed."]}, "run_times": {"this_property": ["r²SCAN single point, 2 runs (6 atoms): 8 s (128 k-points) and 19 s (1,014 k-points) on 4 vCPUs (Intel Xeon).", "r²SCAN relaxation (6 atoms, 486 k-points, 6 steps): 20 s on 4 vCPUs (Intel Xeon).", "r²SCAN relaxation (6 atoms, 1,014 k-points, 6 steps): 9 s on 16 vCPUs (Intel Xeon).", "r²SCAN DFPT electron–phonon coupling with its ground state, Boltzmann resistivity and Eliashberg equations (6 atoms, 432 k-points, 16-point q-mesh, 8,192-point fine k- and q-mesh): 23 min on 60 vCPUs (Intel Xeon).", "Together these used 23 vCPU-hours."]}}